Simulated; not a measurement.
{"formula": "Ca2Cu2Au", "space_group": "C2/m", "property": "optical response and colour of a metal", "method": {"name": "r²SCAN", "program": "dft", "known_error": "In our tests on 21 metals, its reflectance near 633 nm missed the measured one by 4 percentage points in the median, but by 19 to 28 in copper, TiN and AuAl₂, and in an earlier test by 38 in VN."}, "notes": ["The spectrum is that of independent particles, without local fields or spin–orbit coupling. The free electrons' damping isn't calculated, but taken as 0.1 eV. The transitions between bands are smeared by 0.1 eV, and their lifetimes, which would smooth peaks and dips, are left out.", "A reflectance is a flat surface's at normal incidence, and the colour is that of its mirror reflection in daylight. They and ε are means over polarisations. The film is free-standing and has that mean ε, and the sunlight is AM1.5G. The sphere is far smaller than the wavelength, and a value for a range is a mean over photon energy.", "r²SCAN puts the filled d bands of Cu and Au too high, so any transitions from them begin too low, in a true metal by some tenths of an eV.", "The lowest plasmon is taken as the first energy at which ε₁ rises through zero with an ε₂ under 2, or under 5 if that zero is sharp. The strongest peak of energy loss can lie far higher. Over 8 eV ε₁ often grazes zero, so the plasmon can be many eV wide, and another zero could have counted. Its energy hasn't been tested against measurement."], "values": {"unscreened_plasma_energy_of_free_electrons_eV": 3.97, "least_unscreened_plasma_energy_over_polarisations_eV": 3.5, "polarisation_of_plasmon_and_onset": "in the direction in which the crystal conducts best", "lowest_plasmon_eV": 8.46, "interband_onset_eV": null, "reflectance_percent": {"450 nm": 54, "550 nm": 58, "633 nm": 60, "650 nm": 61}, "permittivity_at_633_nm": {"ε1": -6.9, "ε2": 12}, "interband_ε2": {"0.5 eV": 64, "0.75 eV": 50, "1 eV": 32, "1.25 eV": 21, "1.5 eV": 15, "2 eV": 12, "3 eV": 6.4, "5 eV": 3.4}, "plasmonic_quality_−ε1/ε2_at_633_nm": 0.57, "colour_CIELAB": {"L*": 81, "a*": -1, "b*": 4, "C*": 4}, "sunlight_absorbed_by_an_opaque_piece_percent": 35, "daylight_through_a_10_nm_film_percent": 35, "width_of_hyperbolic_range_eV": 0.0, "absorption_of_a_small_sphere_in_water_um2_per_um3": {"400 to 700 nm": 29, "700 to 1350 nm": 6.1}, "mean_interband_ε2_from_800_to_2500_nm": 35}, "structure": {"cell": {"a": 10.484, "b": 4.326, "c": 10.715, "beta": 117.02}, "sites": [["Ca", "4i", 0.0182, 0, 0.3398], ["Ca", "4i", 0.197, 0, 0.1165], ["Cu", "4i", 0.3692, 0, 0.4472], ["Cu", "4i", 0.4887, 0, 0.1061], ["Au", "4i", 0.2761, 0, 0.6596]], "relaxed_in": "r²SCAN", "starting_structure": "a calculated one from the Alexandria database"}, "ground_state": {"method": "r²SCAN", "program": "dft", "energy_above_hull_meV_per_atom": 82, "magnetic_order": "none"}, "notes_on_the_results": {"notes": ["The free electrons' plasma energy is 3.97 eV (4.3 at 41° from c, 4.1 along b and 3.5 at 13° from a). The plasmon is given for light polarised in the direction in which the crystal conducts best. With the transitions between bands, the lowest plasmon lies at 8.46 eV, where that polarisation's ε₁ rises through zero and ε₂, with the free electrons' part, is 1.2.", "For light polarised in the direction in which the crystal conducts best, the ε₂ of the transitions between bands is already over 1 at 0.3 eV, the lowest energy that is looked at, so no onset is given. A clear window, in which it stays under 1 just above the plasmon, is looked for only where the plasmon lies under 5 eV.", "At 633 nm, by axis, ε is −11 + 12i at 48° from c, −6.5 + 11i along b and −3.1 + 14i at 21° from a. Depending on the polarisation, the reflectance runs from 53 to 68%, a contrast of 16 points by the unrounded values.", "The absorption of a small sphere of it in water has no strong, clear peak between 0.5 and 5 eV, but rises to 98 μm² per μm³ by 5 eV. The sphere's plasmon needs ε₁ near −3.5 and a small ε₂.", "From 5.83 eV to 5.96 eV, ε₁ is negative for one polarisation and positive for another. But to count as hyperbolic it has to be larger in size than ε₂ in both, and no such range is 0.05 eV wide. Within that stretch it comes nearest at 5.88 eV, where ε is −0.84 + 3.4i along b and 0.05 + 3.3i at 11° from a."]}, "run_times": {"this_property": ["r²SCAN single point with independent-particle optics (10 atoms, 288 k-points, 144-point k-mesh for the optics, 161 bands, k·p interpolation between the k-points): 44 s on 16 vCPUs (AMD EPYC)."]}}